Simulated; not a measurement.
{"formula": "Sr2AuGa3", "space_group": "Pmm2", "property": "plasma frequency and Fermi velocity", "method": {"name": "r²SCAN", "program": "The DFT code and BoltzTraP2 26.3.1", "known_error": "In our tests on 28 metals, its plasma frequencies missed the measured ones by 13% in the median and were mostly too high, most of all in the magnets Fe and FeSn, at 1.7 and 2.6 times the measured."}, "notes": ["BoltzTraP2 interpolated the bands from 2055 irreducible k-points. The sums over the Fermi surface are at 300 K, without spin–orbit coupling. The plasma frequency is Drude's, unscreened. All electrons are taken to have one mean free path λ, which isn't calculated. Correlations that make electrons heavier are left out.", "These are the figures of the magnetic order that is given, and can change much with that order."], "caution": "The crystal's structure or ground state is in some doubt; see the notes after the results.", "structure": {"cell": {"a": 4.528, "b": 4.369, "c": 7.765}, "sites": [["Sr", "1a", 0, 0, 0], ["Sr", "1b", 0, 0.5, 0.4965], ["Au", "1c", 0.5, 0, 0.3359], ["Ga", "1c", 0.5, 0, 0.6709], ["Ga", "1d", 0.5, 0.5, 0.1585], ["Ga", "1d", 0.5, 0.5, 0.8306]], "relaxed_in": "r²SCAN", "starting_structure": "a calculated one from the Alexandria database"}, "values": {"plasma_frequency_eV": 3.48, "rms_fermi_velocity_1e5_m_per_s": 6.47, "resistivity_times_mean_free_path_1e-16_ohm_m2": 29.2, "lowest_plasma_frequency_eV": 2.15, "highest_plasma_frequency_eV": 3.99, "resistivity_times_mean_free_path_along_best_axis_1e-16_ohm_m2": 21.3, "resistivity_times_mean_free_path_along_worst_axis_1e-16_ohm_m2": 53.4}, "ground_state": {"method": "r²SCAN", "program": "dft", "energy_above_hull_meV_per_atom": 18, "magnetic_order": "antiferromagnetic"}, "notes_on_the_results": {"notes": ["The plasma frequency is 3.99 eV along b, 3.98 along c and 2.15 along a, with a root mean square of 3.48. On their own k-mesh, these sums have 0.28 states per eV and atom at the Fermi level.", "The resistivity times λ is 21.3 × 10⁻¹⁶ Ω m² along b, 27.0 along c and 53.4 along a, with a harmonic mean of 29.2.", "The remaining notes are on the crystal's structure and ground state.", "Only some starts reach its moments, and DFT often gives such a metal moments that the real one lacks, so this one's may not be real."]}, "run_times": {"this_property": ["r²SCAN single point with band energies, 11 runs (12 atoms, 288 k-points, spin-polarised): from 35 s (bands at 54 k-points) to 2.0 min (bands at 685 k-points) on 16 vCPUs (AMD EPYC), summing to 15 min.", "BoltzTraP2, band interpolation and Boltzmann transport, 5 runs (12 atoms, 14 bands): from 4 s (54 irreducible k-points) to 28 s (2,055 irreducible k-points) on 4 vCPUs (AMD EPYC), summing to 52 s.", "Together these used 4.1 vCPU-hours."]}}